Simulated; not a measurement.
{"material": "amorphous HfO₂", "defect": "Y in place of Hf", "method": "These results are calculated by density functional theory, in the hybrid HSE06 unless a key names another functional. The film is modelled by 6 periodic cells, with no surface, which were chosen from 12 for a low energy and a wide gap. First the learned potential PET-MAD-S 1.6 quenched them from the melt at about 70 K/ps, with springs to keep hot anions from pairing. r²SCAN then aged each by keeping whichever of over 100 local disturbances lowered it, and r²SCAN+rVV10 relaxed it to zero stress. Plain r²SCAN then relaxed its atoms once more. Each site is a random Hf atom of a cell. The film only relaxes about the defect, and isn't melted or annealed with it, so an impurity that was there during growth may be bonded otherwise. Our plane-wave PAW DFT code relaxed each charge at fixed volume and spin, first in r²SCAN (500 eV) from distorted starts and from the neighbouring charges' structures, and then in HSE06 (450 eV) from the best of those, at Γ. Spin–orbit coupling and zero-point motion are left out. Charged cells have Kumagai and Oba's correction, and vertical levels that of Gake et al., both in our own code, with the film's dielectric constants from perturbation theory in r²SCAN, at Γ in one to three of its cells.", "known_error": "In our tests, mostly on vacancies, H and main-group guests in oxides and nitrides, a site's thermodynamic level in HSE06 moved by 0.05 eV in VASP at the same structures (root mean square), by 0.2 in a cell four times as large, and by 0.2 with 60% more starts, which moved a mean of six sites by 0.1. Most hardly moved, and a few by 1 eV or more. Those starts moved HSE06's vertical levels by 0.4 eV, and formation energies in both HSE06 and r²SCAN by 0.2, apart from two sites in Si₃N₄. Where we compared them, HSE06's gaps of such cells lay from about 1.5 eV under measured ones (SiO₂ and AlN) to about 1 over (Nb₂O₅), so whether a level near an edge is in a real film's gap isn't settled.", "check_against_measurements": "In HSE06, eleven vertical levels in amorphous oxides were 0.9 eV from measured absorption, photoemission and detrapping energies (root mean square), which misses our bar of 0.6, though an absorption also has the attraction that these leave out. The error in a change was 1.2 eV, against 2.1 for predicting none. HSE06's thermodynamic levels in two silicate glasses failed against redox potentials in melts: under 80% of pairs were in order, and changes were worse than predicting none. A melt compensates each charge and these cells don't, and the errors follow the defect's charge, by about 1 eV for each unit.", "definitions": "A level is the Fermi level at which two relaxed charges are equal in energy, whatever barrier lies between them. A vertical level keeps the atoms of its first charge, and has no attraction between electron and hole. Each method's edges are its own highest filled and lowest empty levels of the same cell with nothing added. They can be tail states, and they and the film's own traps can lie on the miscoordinated atoms that a fast quench leaves. U is the level at which a charge gains an electron less that at which it loses one. It is given only at sites where every carrier is on or beside the defect, and the spin on the Y changes in both steps with no bond between anions made or broken, so its mean needn't be the difference of the mean levels. A carrier counts as spread if under about half of it lies in a sphere of 15 atoms' volume. So small a cell can't hold a shallow, hydrogen-like state. A state with no unpaired electron is spin-restricted. Each method has its own state of each charge, which is the lowest that it found, except that one with a spread carrier has to be 0.7 eV lower to count, and one with a carrier trapped elsewhere 0.5 eV. Charges that weren't tried can be lower, as the film itself can trap further carriers. A bond is any contact within 0.45 Å of the covalent radii's sum that no third atom bridges at over 80°. Formation energies have the Fermi level at the method's own valence edge, and exchange atoms with hcp Y and hcp Hf. They leave out what the glass itself gained, where undoing the defect shows a gain. If the Y held all the change, its formal valence would be the charge plus 4. An atom's spin or share is that in its Voronoi cell.", "charges_tried": ["0", "−1"], "site": "4 of 6", "place_angstrom": [1.25, 0.03, 1.23], "bonds_of_the_Hf_that_was_there_in_r2scan": "O at 1.99, O at 1.99, O at 2.01, O at 2.03, O at 2.30, O at 2.32 Å", "the_host_cells_atoms_by_number_of_bonds_in_r2scan": {"Hf": {"5": 1, "6": 12, "7": 23}, "O": {"2": 1, "3": 48, "4": 23}}, "structure_before_relaxing_made_from_the_r2scan_host": {"lattice_angstrom": [[10.731, 0.354, -0.204], [0.352, 11.184, -0.263], [-0.196, -0.263, 11.079]], "positions_angstrom": {"Hf1": [8.15, 4.39, 10.36], "Hf2": [6.52, 8.17, 0.96], "Hf3": [5.05, 9.75, 4.28], "Hf4": [5.68, 4.62, 1.51], "Hf5": [9.13, 2.59, 6.93], "Hf6": [9.93, 0.0, 9.22], "Hf7": [9.82, 0.9, 3.98], "Hf8": [9.76, 9.43, 1.29], "Hf9": [4.0, 7.22, 2.78], "Hf10": [4.37, 0.43, 7.4], "Hf11": [1.1, 4.89, 3.71], "Hf12": [6.21, 9.71, 9.57], "Hf13": [2.88, 9.16, 7.96], "Hf14": [6.88, 1.65, 9.15], "Hf15": [8.8, 4.62, 2.67], "Hf16": [0.75, 5.02, 8.54], "Hf17": [2.84, 2.95, 1.49], "Hf18": [4.22, 3.53, 9.6], "Hf19": [8.93, 1.56, 1.19], "Hf20": [5.09, 0.73, 1.25], "Hf21": [7.72, 10.66, 6.11], "Hf22": [0.79, 6.07, 0.69], "Hf23": [3.02, 6.62, 5.92], "Hf24": [1.5, 8.84, 3.81], "Hf25": [3.48, 6.77, 10.52], "Hf26": [1.32, 0.41, 6.57], "Hf27": [8.81, 7.66, 9.38], "Hf28": [3.44, 3.35, 5.3], "Hf29": [8.58, 8.11, 4.08], "Hf30": [6.67, 1.88, 3.67], "Hf31": [6.2, 4.93, 4.94], "Hf32": [9.03, 5.56, 6.01], "Hf33": [10.7, 8.42, 6.75], "Hf34": [1.67, 1.64, 9.66], "Hf35": [5.88, 6.75, 8.15], "O36": [5.63, 9.95, 0.49], "O37": [5.1, 6.67, 1.01], "O38": [7.47, 6.11, 9.5], "O39": [10.81, 1.42, 2.28], "O40": [2.19, 3.48, 8.79], "O41": [7.95, 0.95, 5.09], "O42": [9.07, 11.05, 2.36], "O43": [10.54, 1.93, 5.62], "O44": [8.76, 2.49, 3.21], "O45": [7.03, 6.04, 6.59], "O46": [2.13, 6.72, 3.82], "O47": [0.91, 9.97, 7.49], "O48": [4.83, 2.74, 2.04], "O49": [7.5, 5.55, 1.09], "O50": [7.88, 6.13, 4.14], "O51": [3.53, 10.28, 5.97], "O52": [2.49, 0.38, 8.3], "O53": [5.38, 7.78, 9.98], "O54": [5.5, 0.1, 5.78], "O55": [1.67, 4.58, 1.75], "O56": [1.22, 2.21, 0.44], "O57": [6.34, -0.13, 8.14], "O58": [2.55, 7.16, 1.2], "O59": [5.06, 2.26, 8.2], "O60": [8.18, 8.28, 2.1], "O61": [4.12, 7.58, 7.42], "O62": [6.98, 1.55, 1.65], "O63": [10.22, 4.3, 7.11], "O64": [2.44, 3.2, 3.6], "O65": [2.91, 1.73, 6.24], "O66": [9.73, 9.28, 8.5], "O67": [1.78, 5.71, 10.11], "O68": [10.23, 11.03, 0.0], "O69": [3.05, 0.75, 1.72], "O70": [9.72, 6.76, 7.74], "O71": [7.91, 3.78, 5.74], "O72": [10.1, 5.19, 10.02], "O73": [3.5, 1.85, 10.62], "O74": [8.49, 0.78, 7.7], "O75": [9.36, 9.54, 5.64], "O76": [4.84, 5.41, 3.28], "O77": [4.58, 10.01, 8.48], "O78": [1.73, 8.3, 5.84], "O79": [1.09, 10.66, 4.57], "O80": [3.34, 9.27, 3.18], "O81": [6.86, 3.97, 3.11], "O82": [3.91, 4.5, 0.41], "O83": [5.89, 0.49, 10.49], "O84": [5.64, 8.46, 2.71], "O85": [1.08, 9.51, 1.84], "O86": [5.39, 2.95, 4.89], "O87": [10.1, 4.61, 4.29], "O88": [6.19, 3.38, 10.49], "O89": [7.15, 8.39, 8.21], "O90": [10.33, 7.99, -0.09], "O91": [2.65, 8.36, 9.71], "O92": [4.42, 7.64, 4.81], "O93": [6.98, 9.12, 4.89], "O94": [10.78, 1.75, 8.21], "O95": [1.06, -0.29, 10.27], "O96": [4.49, 5.06, 6.08], "O97": [8.91, 12.51, 9.95], "O98": [8.02, 9.16, -0.31], "O99": [4.52, 5.47, 9.13], "O100": [-0.42, 8.39, 3.39], "O101": [1.52, 6.6, 7.56], "O102": [5.43, 0.21, 3.24], "O103": [2.0, 4.79, 5.6], "O104": [8.94, 3.34, 11.97], "O105": [10.29, 6.02, 2.15], "O106": [8.04, 3.32, 8.59], "O107": [10.03, 7.14, 5.25], "Y108": [1.25, 0.03, 1.23]}}, "gap_in_hse06_ev": 5.55, "gap_in_r2scan_ev": 4.42, "levels": [{"charges": "0/−1", "above_valence_edge_in_hse06_ev": 0.98, "below_conduction_edge_in_hse06_ev": 4.57, "above_valence_edge_in_r2scan_ev": 0.35, "notes_on_hse06": ["Here the spin changes on the atoms beside the Y, and hardly on the Y itself."]}], "vertical_levels": [{"from_charge": "0", "to_charge": "−1", "above_valence_edge_in_hse06_ev": 2.44, "below_conduction_edge_in_hse06_ev": 3.11}], "states_in_hse06": [{"charge": "0", "unpaired_electrons": 1, "carriers": "on or beside the defect", "lowest_of_the_charges_tried_at_fermi_levels": "below 0.98 eV", "formation_energy_in_r2scan_ev": 1.92, "bonds_of_the_added_Y": "O at 2.18, O at 2.23, O at 2.31, O at 2.34, O at 2.43, O at 2.51, O at 2.96 Å", "atoms_with_most_spin": [{"atom": "O69", "spin": 0.86, "from_the_added_atom_angstrom": 2.3, "bonds": "Hf at 2.20, Hf at 2.33, Y at 2.34 Å"}], "other_minima": [{"uncorrected_energy_over_this_in_hse06_ev": -0.35, "unpaired_electrons": 1, "carriers": "some trapped elsewhere in the film"}, {"uncorrected_energy_over_this_in_hse06_ev": 0.16, "unpaired_electrons": 1}], "unpaired_electrons_tried_in_either_method": [1], "starts": {"HSE06": 4, "r²SCAN": 11}, "largest_force_ev_per_angstrom": 0.037, "relaxed_positions_of_atoms_that_moved_over_0.15_angstrom": {"Hf2": [6.4, 8.33, 0.96], "Hf3": [4.86, 9.87, 4.25], "Hf7": [9.78, 0.59, 3.95], "Hf8": [9.52, 9.37, 1.3], "Hf15": [8.9, 4.5, 2.6], "Hf17": [2.83, 3.2, 1.49], "Hf19": [9.09, 1.43, 1.16], "Hf20": [5.16, 0.94, 1.09], "Hf22": [0.94, 6.54, 0.99], "Hf24": [1.37, 8.77, 3.95], "Hf29": [8.48, 8.17, 4.19], "O36": [5.54, 10.09, 0.41], "O37": [5.25, 6.66, 1.03], "O39": [10.87, 0.78, 2.26], "O41": [7.89, 0.78, 4.93], "O42": [8.76, 11.09, 2.11], "O43": [10.44, 1.81, 5.55], "O44": [8.93, 2.35, 3.13], "O49": [7.65, 5.41, 1.11], "O55": [1.97, 4.99, 1.9], "O56": [1.26, 2.71, 0.41], "O58": [2.86, 7.43, 1.17], "O60": [8.03, 8.24, 2.21], "O62": [7.01, 1.75, 1.52], "O66": [9.81, 9.15, 8.61], "O67": [1.66, 5.9, 10.28], "O68": [10.3, 10.7, -0.04], "O69": [3.02, 0.88, 1.59], "O72": [9.96, 5.23, 9.84], "O75": [9.12, 9.35, 5.92], "O79": [1.07, 10.57, 4.75], "O80": [2.98, 9.56, 3.1], "O84": [5.37, 8.65, 2.64], "O85": [0.77, 8.48, 1.89], "O90": [10.04, 7.79, -0.03], "O92": [4.25, 7.84, 4.77], "O93": [6.84, 9.16, 4.81], "O95": [1.0, -0.14, 10.41], "O97": [8.96, 12.32, 9.94], "O100": [-0.73, 9.09, 3.68], "O102": [5.32, 0.34, 3.13], "O104": [9.07, 3.23, 11.92], "O107": [10.13, 7.19, 5.14], "Y108": [1.5, -0.86, 1.25]}}, {"charge": "−1", "unpaired_electrons": 0, "lowest_of_the_charges_tried_at_fermi_levels": "above 0.98 eV", "formation_energy_in_r2scan_ev": 2.27, "correction_included_in_hse06_ev": 0.12, "bonds_of_the_added_Y": "O at 2.15, O at 2.19, O at 2.20, O at 2.44, O at 2.54, O at 2.55 Å", "other_minima": [{"uncorrected_energy_over_this_in_hse06_ev": 0.06, "unpaired_electrons": 0}], "unpaired_electrons_tried_in_either_method": [0], "starts": {"HSE06": 3, "r²SCAN": 8}, "largest_force_ev_per_angstrom": 0.016, "relaxed_positions_of_atoms_that_moved_over_0.15_angstrom": {"Hf2": [6.44, 8.3, 0.97], "Hf3": [4.9, 9.86, 4.27], "Hf7": [9.78, 0.6, 3.96], "Hf8": [9.57, 9.39, 1.3], "Hf19": [9.05, 1.44, 1.18], "Hf20": [5.06, 0.87, 1.19], "Hf22": [0.96, 6.54, 1.0], "Hf24": [1.39, 8.76, 3.93], "O37": [5.26, 6.66, 1.03], "O39": [10.85, 0.89, 2.28], "O41": [7.9, 0.78, 4.98], "O42": [8.78, 11.09, 2.15], "O43": [10.44, 1.8, 5.56], "O44": [8.9, 2.36, 3.16], "O49": [7.63, 5.43, 1.11], "O55": [1.9, 4.9, 1.86], "O56": [1.21, 2.71, 0.34], "O58": [2.87, 7.37, 1.19], "O60": [8.08, 8.25, 2.21], "O62": [6.99, 1.73, 1.54], "O66": [9.83, 9.15, 8.63], "O67": [1.65, 5.9, 10.28], "O68": [10.27, 10.76, -0.01], "O69": [3.05, 0.91, 1.62], "O72": [9.93, 5.26, 9.83], "O75": [9.15, 9.37, 5.93], "O79": [1.11, 10.59, 4.7], "O80": [3.05, 9.5, 3.11], "O82": [3.98, 4.61, 0.34], "O84": [5.45, 8.62, 2.67], "O85": [0.82, 8.52, 1.88], "O90": [10.06, 7.81, -0.02], "O92": [4.27, 7.81, 4.79], "O95": [1.01, -0.15, 10.39], "O97": [8.94, 12.34, 9.95], "O100": [-0.7, 9.09, 3.69], "Y108": [1.58, -0.63, 1.35]}}]}